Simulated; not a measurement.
{"material": "amorphous La₀.₉Zn₀.₁O₁.₄₅ on Ga₂AsP", "family": "amorphous insulators on silicon, germanium and other cubic channels", "design": {"channel": "Ga2AsP", "host": "La", "guest": "Zn", "share": 0.1, "nitrogen": 0}, "what": "band alignment of amorphous La₀.₉Zn₀.₁O₁.₄₅ and Ga₂AsP(001), as the mean of 10 stacks", "method": "A stack is periodic, with two abrupt interfaces on Ga₂AsP(001), and has no native oxide, interlayer, hydrogen or fixed charge. Both of the channel's faces end in Ga. The insulator has just enough extra anions to take the electrons of the faces' cut bonds. The channel is an unstrained, ordered cell of eight atoms, and not a random alloy. The insulator was melted and quenched between the faces by the learned potential PET-MAD, with every mass set to 25 u, under restraints that keep the channel whole, its back bonds free of anions, the anions apart and the film unpolarised. Then r²SCAN relaxed it for up to about eight steps at one k-point, with the channel's inner planes held, and lined up the two sides by the potentials at their atoms. The insulator's edges are medians over 6 cells of the glass alone, which PET-MAD quenched and r²SCAN relaxed. They are from PBE0 with 1/ε∞ of exact exchange, in one snapshot of PET-MAD's zero-point and 300 K vibrations. The channel's edges are HSE06's at r²SCAN's lattice, with the valence edge raised as spin–orbit coupling raises r²SCAN's. The code is our DFT code, but for the channel's lattice and spin–orbit shift and the glass's ε∞, which are VASP's. The optical permittivity is from r²SCAN in VASP.", "check_against_measurements": {"summary": "This method failed its check, against internal photoemission from one group on 12 channels and photoemission from seven groups on silicon. Between channels, a change in the insulator's conduction edge over the channel's valence edge was 0.68 eV off (root mean square), where 0.5 was allowed and predicting no change gives 0.70. A change of insulator was 0.69 eV off for electrons, against 0.64, and 0.87 for holes, against 0.92. Without silica, both were about twice as far off as predicting no change. Against internal photoemission, the conduction edges of insulators other than silica lay 0.5 eV too low on silicon, on average, and 0.5 eV too high on germanium. Barriers for holes were 0.7 eV too high on average, and Al₂O₃'s and HfO₂'s on silicon 0.9 to 2.3 eV too high. Nine of the alloy channels weren't compared, SiGe among them. The channel's gap, which the barrier for electrons subtracts, is unchecked, as are the density, the permittivity and the bonds.", "properties": {}}, "caveats": ["The potential feels no long-range field, and it sets where the ions near the interface end up, and so the interface's dipole. Melting eight pairs again in r²SCAN moved their mean barriers by up to 0.7 eV, and the standard errors leave that out.", "A stack has a gap if r²SCAN gives it over 0.3 eV at its one k-point. The others are averaged in, and the mean is unsound if they are the majority.", "By our own rule, a cell is partly crystallised if its cations' strongest Bragg peak is over half a perfect crystal's. Glassy ones have 0.15 to 0.4 of it, and some lie between.", "The hybrid's gaps of these glasses can miss those of real films by about 2 eV either way. Silica's is 9.9 eV against a measured 8.9 (Afanas'ev and Stesmans, 2000)."], "percent_of_stacks_with_a_gap": 100.0, "channel_gap_ev": 1.815, "values": {"electron_barrier_ev": 1.378, "hole_barrier_ev": 1.951, "insulator_gap_ev": 5.144, "density_g_cm3": 6.048, "optical_permittivity": 4.173}, "standard_errors_of_sampling": {"electron_barrier_ev": 0.106, "hole_barrier_ev": 0.069, "insulator_gap_ev": 0.079, "density_g_cm3": 0.07, "optical_permittivity": 0.05}, "standard_deviation_between_stacks_ev": 0.18, "with_the_glass_edges_from": {"r2scan": {"electron_barrier_ev": 0.796, "hole_barrier_ev": 1.043}, "hse06": {"electron_barrier_ev": 1.124, "hole_barrier_ev": 1.735}, "dielectric_dependent_pbe0_at_rest": {"electron_barrier_ev": 1.435, "hole_barrier_ev": 2.07}}, "partly_crystallised_but_counted_with_the_rest": {"stacks": "0 of 10", "cells_of_the_glass": "1 of 6"}, "definitions": "The barrier for holes is the channel's valence edge less the insulator's, and that for electrons is the insulator's conduction edge less the channel's. By our own rule, the glass's valence edge passes over one filled level for every 20 anions, which in oxides usually puts it 0.2 to 0.7 eV under the highest, and with nitrogen can put it further. Its conduction edge passes over up to as many empty levels that are spread over fewer than ten atoms.", "run_times": ["r²SCAN and HSE06 on the channel's crystal in our DFT code (8 atoms): 49 s on 16 vCPUs (AMD EPYC).", "melt, quench and vibrations of the glass with PET-MAD, 6 runs (93 atoms): 1,707 to 2,538 s each on 4 vCPUs (AMD EPYC).", "r²SCAN relaxation of the glass in our DFT code, 6 runs (93 atoms): 210 to 1,555 s each on 16 vCPUs (AMD EPYC, Intel Xeon).", "levels of the glass in our DFT code, once with HSE06 and twice with dielectric-dependent PBE0, 6 runs (93 atoms): 296 to 939 s each on 16 vCPUs (AMD EPYC, Intel Xeon).", "melt and quench of the insulator on the channel with PET-MAD, 10 runs (215 atoms): 622 to 1,944 s each on 16 vCPUs (AMD EPYC, Intel Xeon).", "r²SCAN relaxation of the stack in our DFT code, 10 runs (215 atoms): 263 to 791 s each on 16 vCPUs (AMD EPYC, Intel Xeon)."]}